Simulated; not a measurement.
{"formula": "CoGeTe", "space_group": "Pbca", "property": "surface energy and band edges", "of": {"face": "(0 0 1)", "termination": "Te, with Co at 0.72 Å beneath it as cut"}, "method": {"name": "r²SCAN on a slab, with HSE06 for the band edges that are marked so", "program": "dft", "known_error": "In our tests on ten faces, ionisation energies were on average 0.4 eV off in HSE06 and 0.8 in r²SCAN, and up to 1.1 and 1.7 too low (MgO), and seven faces' affinities 0.3 and 0.4 eV off on average, and up to 0.9 and 1.2; the surface energy is untested."}, "notes": ["The slab has no spin, so any moment that Co would take up at the face is left out.", "The cut breaks 10.4 Co–Te (2.60 Å) bonds per nm², besides 10.4 Ge–Te (3.16 Å) contacts, for the two new faces together.", "The slab is bare and stoichiometric. A learned potential (PET-OMat) chose its cut and starting positions, from which r²SCAN relaxed it, with its middle held. A reconstruction may have been missed.", "The values leave out spin–orbit coupling."], "caution": "Some of these results are doubtful; see the notes after them.", "structure": {"cell": {"a": 6.168, "b": 6.208, "c": 11.128}, "sites": [["Co", "8c", 0, 0.1105, 0.1108], ["Ge", "8c", 0.1631, 0.2256, 0.9315], ["Te", "8c", 0.1184, 0.0093, 0.6755]], "relaxed_in": "r²SCAN", "starting_structure": "a calculated one from the Materials Project", "slab": {"atoms": 48, "thickness_A": 22.3, "surface_cell": {"a": 6.17, "b": 6.21, "gamma": 90.0}}}, "values": {"surface_energy_J_per_m2": 0.76, "ionisation_energy_eV": 4.98, "electron_affinity_eV": 4.73, "ionisation_energy_hse06_eV": 5.14, "electron_affinity_hse06_eV": 4.35, "gap_at_face_eV": 0.25, "tensile_surface_stress_averaged_over_directions_N_per_m": 1.5, "outer_atoms_move_out_from_slab_middle_A": {"Te": 0.06}}, "ground_state": {"method": "r²SCAN", "program": "dft", "energy_above_hull_meV_per_atom": 18, "magnetic_order": "none"}, "notes_on_the_results": {"notes": ["Those differ slightly, which adds to the error of any difference between the runs, and can by itself fail a check.", "The band edges in HSE06 rest on its gap for the crystal, of 0.79 eV. If this gap lies between the filled and the empty d levels of Co, HSE06 may overstate it, since in pyrite it sets such levels over 1 eV farther apart than GW does (Zhang and Jiang, 2021, Front. Chem. 9, 747972).", "The remaining notes are on the crystal's structure and ground state.", "The ground state's band edges weren't searched for again with spin–orbit coupling, so its gap with that may be too wide.", "In r²SCAN, a gap as narrow as this crystal's is often half the real one, or less."]}, "run_times": {"this_property": ["The learned potential PET-OMat, first guess at the structure, which DFT may not use (24 atoms): 11 s on 4 vCPUs (AMD EPYC).", "The learned potential PET-OMat, screening and relaxations of candidate slabs, 4 runs: from 41 s (at most 128 atoms, 1 face) to 6.8 min (at most 128 atoms, 12 faces) on 16 vCPUs (AMD EPYC), summing to 13 min.", "r²SCAN relaxation in a fixed cell, 7 runs (cell with vacuum): from 29 s (24 atoms, 16 k-points, 6 steps) to 2.8 min (72 atoms, 24 k-points, 5 steps) on 16 vCPUs (AMD EPYC), summing to 8.6 min.", "r²SCAN single point, 3 runs (cell with vacuum): from 24 s (24 atoms, 9 k-points) to 57 s (48 atoms, 6 k-points) on 4 vCPUs (Intel Xeon), summing to 2.3 min.", "r²SCAN single point, 9 runs: from 12 s (24 atoms, 90 k-points) to 2.9 min (72 atoms, 45 k-points, cell with vacuum) on 16 vCPUs (AMD EPYC), summing to 8.1 min.", "r²SCAN single point with band energies, 2 runs (cell with vacuum): 81 s (48 atoms, 25 k-points, bands at 16 k-points) and 2.4 min (72 atoms, 15 k-points, bands at 14 k-points) on 16 vCPUs (AMD EPYC).", "r²SCAN single point with band energies, 2 runs (24 atoms, bands at 1 k-point): 21 s (54 k-points) and 26 s (75 k-points) on 4 vCPUs (Intel Xeon).", "HSE06 single point with band energies (24 atoms, 54 k-points, bands at 4 k-points): 54 s on 32 vCPUs (AMD EPYC).", "HSE06 single point (24 atoms, 54 k-points): 3.6 min on 32 vCPUs (AMD EPYC).", "HSE06 single point with band energies, 2 runs (24 atoms, 54 k-points): 93 s (bands at 9 k-points) and 1.7 min (bands at 10 k-points) on 32 vCPUs (AMD EPYC).", "HSE06 single point, 3 runs (cell with vacuum): from 63 s (24 atoms, 9 k-points) to 8.7 min (48 atoms, 8 k-points) on 16 vCPUs (AMD EPYC), summing to 14 min.", "Together these used 17 vCPU-hours.", "These runs were for 3 cuts of its faces together."]}}